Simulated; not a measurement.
{"formula": "LaRu2Ga5", "space_group": "Immm", "property": "orbital make-up of the electronic states", "method": {"name": "r²SCAN, with Löwdin's projections of the states", "program": "our DFT code", "known_error": "In our tests on 61 crystals, our DFT code and VASP agreed within 0.05 eV on a centre and 1 point on a share nine times in ten, but another choice of orbitals often changes a share by 10 to 60% of itself, and typically moves a centre by 0.1 eV, or by 0.3 for an early metal's d and 0.7 for a metal's p."}, "notes": ["Our DFT code projects the states on free atoms' orbitals, made orthogonal by Löwdin's method, and our own script averages over energy, so counts and shares are approximate.", "A shell's centre is the mean energy of the middle 80% of its filled states, over all its element's atoms, and its marks are the means around their 10% and 90% points. Its count includes its share of the bonds, so a formally empty shell has one too.", "Energies are from the Fermi level, and states are counted down to −12 eV, or −17 for La 5d, Ga 4s and Ga 4p. A shell may have gaps between its marks, so its centre is a mean and needn't be a level. Weight in a distant band can pull a mark far out, and the centre too.", "Densities of states are of both spins, and are converged to about 5%, except beside narrow peaks and in dips. Those at the Fermi level are averaged over about 0.1 eV, so beside a steep edge they take in its tail.", "The rest of the states lies in shells that aren't named, such as most elements' outer s, or in no orbital, as between the atoms. Most metals' empty p shells aren't projected on, so their neighbours' counts and shares take in part of that weight.", "The d shell of La is wide enough to take in part of the neighbours' states, so its weight in the filled states and at the Fermi level can be too high.", "The f shell of La is empty in the free atom, so its count is mixed in from other states, and its weight in the filled states and at the Fermi level depends much on the projection."], "values": {"filled_shells": {"La 5d": {"electrons_per_atom": 2.0, "centre_eV": -2.38, "lower_mark_eV": -6.6, "upper_mark_eV": -0.5}, "La 4f": {"electrons_per_atom": 0.2, "centre_eV": -1.44, "lower_mark_eV": -4.5, "upper_mark_eV": -0.2}, "Ru 4d": {"electrons_per_atom": 7.5, "centre_eV": -2.22, "lower_mark_eV": -4.6, "upper_mark_eV": -0.7}, "Ga 4s": {"electrons_per_atom": 1.0, "centre_eV": -6.59, "lower_mark_eV": -9.5, "upper_mark_eV": -3.2}, "Ga 4p": {"electrons_per_atom": 1.9, "centre_eV": -3.43, "lower_mark_eV": -7.9, "upper_mark_eV": -0.7}}, "states_at_the_fermi_level_per_eV_per_atom": 0.45, "mean_states_per_eV_per_atom_in_ranges_from_the_fermi_level": {"−1.5 to 0 eV": 0.69, "−0.3 to 0 eV": 0.46, "0 to 0.3 eV": 0.49, "0 to 1.5 eV": 0.42}, "shares_at_the_fermi_level_percent": {"Ru 4d": 43, "Ga 4p": 34, "La 5d": 11, "Ga 4s": 4, "La 4f": 3, "the rest": 5}, "states_at_the_fermi_level_per_eV_per_atom_of_its_element": {"La 5d": 0.39, "La 4f": 0.11, "Ru 4d": 0.77, "Ga 4s": 0.03, "Ga 4p": 0.25}}, "structure": {"cell": {"a": 4.053, "b": 6.991, "c": 10.322}, "sites": [["La", "2a", 0, 0, 0], ["Ru", "4j", 0.5, 0, 0.2683], ["Ga", "2d", 0.5, 0, 0.5], ["Ga", "8l", 0, 0.1943, 0.3496]], "relaxed_in": "r²SCAN", "starting_structure": "a calculated one from the Alexandria database"}, "ground_state": {"method": "r²SCAN", "program": "our DFT code", "energy_above_hull_meV_per_atom": 90, "magnetic_order": "none"}, "notes_on_the_results": {"notes": ["Within 1.5 eV of the Fermi level the density of states, per eV and atom and averaged over about 0.1 eV, is highest (1.17) at −1.25 eV. Within 1.5 eV of the Fermi level it is lowest (0.34) at the upper end of that range."]}, "run_times": {"this_property": ["Our DFT code, r²SCAN single point with density of states (8 atoms, 10×10×10 k-mesh, 19×19×19 k-mesh for the density of states): 1.8 min on 16 vCPUs (Intel Xeon)."]}}